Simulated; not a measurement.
{"stack": "SiO₂ on Si(110) (model 2)", "model": "The clean cell has 230 atoms and is 10.9 × 11.5 Å in the plane. It repeats 20 Å of Si and 10 Å of amorphous SiO₂, with no vacuum. In the plane the Si has r²SCAN's lattice constant (a = 5.444 Å). The film is one small, fully bonded network of about 2.4 g/cm³, which stands in for the glass. The channel's atoms with one, two and three bonds to O number 5, 1 and 6 at interface 1, and 3, 2 and 6 at interface 2. The cell is one of 48 networks that were annealed by switching bonds under a model of springs, with four H atoms on chosen sorts of site. The learned potential PET-MAD relaxed the lowest, and r²SCAN chose among eight for a low energy, a clean gap, a small field in the channel and a usual density. The cell was aged until 47 anneals and pushes with PET-MAD proposed nothing that r²SCAN put 0.01 eV lower. r²SCAN then relaxed its atoms and its period. A real interface has many local structures, and this is only one.", "method": "Plane-wave PAW DFT, with waves that fade out about a cutoff of 510 eV and end at 561, the one k-point (¼, ¼, ¼) and 0.01 eV of Gaussian smearing. The meta-GGA r²SCAN and the screened hybrid HSE06 each relaxed all the atoms, at a fixed lattice. A layer's band edges are calculated apart, in the same functional on a k-mesh, and lined up by the potential at its inner atoms. They are the bulk material's, and lack a thin layer's confinement, though a monolayer's are those of the lone sheet. A crystal's have r²SCAN's shift from spin–orbit coupling, which nothing else has, and a glass's lie in the tails of its bands. The edges of Si are its own crystal's, unstrained, over the whole zone and with r²SCAN's shift from spin–orbit coupling. The edges of amorphous SiO₂ are the mean highest filled and lowest empty levels of 6 bulk cells of about 110 atoms, less any on an atom that lacks a bond. They lie in its bands' tails, lack spin–orbit coupling, and in HSE06 scatter by 0.03 and 0.02 eV. Learned potentials quenched those cells, which were picked from more for a low energy and a wide gap, and DFT relaxed them.", "known_errors": "Against 36 measured valence offsets at insulators, HSE06 was 0.73 eV off on average (36% of their size), mostly too low. That missed our marks, but beat predicting no change between like cases. Against 21 measured barriers for electrons, counted from either edge of the channel, HSE06 was 0.62 eV off on average (19% of their size). That missed our marks, but beat predicting no change between like cases. Laboratories differ by over 1 eV on several of these pairs, and many samples have an interlayer that these stacks lack. This stack's HSE06 barrier for holes from Si into amorphous SiO₂, as a mean over its interfaces, is 0.81 eV (18%) under the median of 4 laboratories' measurements. This stack's HSE06 barrier for electrons from the valence edge of Si into amorphous SiO₂, as a mean over its interfaces, is 0.43 eV (10%) under the median of 2 laboratories' measurements. So small an interface with a glass has a dipole of its own: over the unstrained models of SiO₂ on Si(001), HSE06's barrier for holes runs from 3.4 to 4.1 eV, a range of 18%. G₀W₀'s edges aren't shown to be better than the hybrids'. It has no vertex terms or vibrations, its gap of Si is 1.41 eV, or 26% over the 1.12 measured at room temperature, and a start from r²SCAN made seven crystals' gaps 6 to 15% narrower.", "band_offsets": [{"at": "interface 1, Si(110) under SiO₂", "from": "Si", "into": "amorphous SiO₂", "barrier for holes, eV": {"HSE06": 3.63, "HISS": 4.13, "TASK": 3.43, "r²SCAN": 3.02}, "barrier for electrons, eV": {"HSE06": 2.72, "HISS": 3.01, "TASK": 4.07, "r²SCAN": 2.59}}, {"at": "interface 2, Si(110) under SiO₂", "from": "Si", "into": "amorphous SiO₂", "barrier for holes, eV": {"HSE06": 3.7, "HISS": 4.19, "TASK": 3.55, "r²SCAN": 3.13}, "barrier for electrons, eV": {"HSE06": 2.64, "HISS": 2.95, "TASK": 3.95, "r²SCAN": 2.47}}], "layers": [{"material": "Si", "heights_angstrom": [0.0, 20.3], "bulk_gap_eV": {"HSE06": 1.13, "HISS": 1.41, "TASK": 1.0, "r²SCAN": 0.76}, "the edges' shifts by G₀W₀ from HSE06, in the bulk crystal, eV": {"valence": -0.55, "conduction": -0.27}, "HSE06's slope of an electron's energy along z, eV/nm, by a fit that is drawn towards zero where the sites scatter": 0.02}, {"material": "amorphous SiO₂", "heights_angstrom": [20.3, 30.8], "bulk_gap_eV": {"HSE06": 7.47, "HISS": 8.54, "TASK": 8.5, "r²SCAN": 6.36}, "HSE06's slope of an electron's energy along z, eV/nm, by a fit that is drawn towards zero where the sites scatter": -0.11}], "this_cell's_own_gap_at_its_k_point_eV": {"HSE06": 1.84, "HISS": 2.13, "TASK": 1.74, "r²SCAN": 1.45}, "structure_in_HSE06": {"lattice_angstrom": [[10.889, 0.0, 0.0], [0.0, 11.549, 0.0], [0.126, 0.435, 30.801]], "symbols": ["Si", "Si", "Si", "Si", "Si", "Si", "Si", "Si", "Si", "Si", "Si", "Si", "Si", "Si", "Si", "Si", "Si", "Si", "Si", "Si", "Si", "Si", "Si", "Si", "Si", "Si", "Si", "Si", "Si", "Si", "Si", "Si", "Si", "Si", "Si", "Si", "Si", "Si", "Si", "Si", "Si", "Si", "Si", "Si", "Si", "Si", "Si", "Si", "Si", "Si", "Si", "Si", "Si", "Si", "Si", "Si", "Si", "Si", "Si", "Si", "Si", "Si", "Si", "Si", "Si", "Si", "Si", "Si", "Si", "Si", "Si", "Si", "Si", "Si", "Si", "Si", "Si", "Si", "Si", "Si", "Si", "Si", "Si", "Si", "Si", "Si", "Si", "Si", "Si", "Si", "Si", "Si", "Si", "Si", "Si", "Si", "Si", "Si", "Si", "Si", "Si", "Si", "Si", "Si", "Si", "Si", "Si", "Si", "Si", "Si", "Si", "Si", "Si", "Si", "Si", "Si", "Si", "Si", "Si", "Si", "H", "H", "Si", "H", "O", "H", "Si", "Si", "Si", "Si", "Si", "Si", "Si", "Si", "Si", "Si", "Si", "Si", "Si", "Si", "Si", "Si", "Si", "Si", "Si", "Si", "Si", "Si", "Si", "Si", "Si", "Si", "Si", "Si", "Si", "Si", "Si", "Si", "O", "O", "O", "O", "O", "O", "O", "O", "O", "O", "O", "O", "O", "O", "O", "O", "O", "O", "O", "O", "O", "O", "O", "O", "O", "O", "O", "O", "O", "O", "O", "O", "O", "O", "O", "O", "O", "O", "O", "O", "O", "O", "O", "O", "O", "O", "O", "O", "O", "O", "O", "O", "O", "O", "O", "O", "O", "O", "O", "O", "O", "O", "O", "O", "O", "O", "O", "O", "O", "O", "O", "O"], "positions_angstrom": [[10.25, 1.58, 26.4], [6.94, 0.32, 2.01], [10.57, 5.5, 30.39], [2.76, 4.31, 25.32], [2.81, 8.5, 23.21], [8.16, 2.27, 1.74], [2.62, 9.71, 1.94], [2.79, 5.99, 2.25], [1.32, 7.8, 2.13], [7.26, 5.33, 27.9], [5.29, 4.02, 19.37], [0.76, 7.28, 27.92], [0.03, 0.18, 3.68], [4.1, 2.09, 3.63], [5.5, 0.19, 3.84], [9.56, 2.12, 3.67], [10.82, 7.83, 3.94], [4.2, 5.98, 4.03], [4.16, 9.79, 3.73], [5.56, 7.88, 3.82], [9.54, 5.88, 3.81], [9.55, 9.79, 3.77], [0.07, 4.01, 3.8], [5.47, 4.03, 3.75], [1.41, 0.18, 5.62], [6.84, 0.19, 5.76], [1.41, 7.88, 5.75], [6.88, 7.89, 5.74], [2.78, 2.09, 5.62], [2.76, 5.95, 5.84], [1.43, 4.01, 5.72], [8.22, 2.1, 5.64], [8.17, 5.91, 5.7], [6.82, 3.99, 5.68], [2.78, 9.8, 5.65], [8.2, 9.83, 5.7], [0.05, 4.01, 7.63], [4.11, 2.09, 7.59], [4.13, 5.94, 7.72], [5.47, 4.0, 7.62], [9.58, 2.09, 7.57], [9.57, 5.94, 7.6], [0.06, 0.18, 7.57], [5.48, 0.18, 7.66], [4.12, 9.8, 7.61], [9.58, 9.81, 7.61], [0.03, 7.88, 7.64], [5.48, 7.88, 7.63], [1.4, 4.02, 9.57], [6.85, 4.01, 9.54], [2.76, 2.1, 9.53], [1.4, 0.18, 9.51], [8.21, 2.1, 9.51], [6.85, 0.17, 9.56], [2.76, 5.94, 9.61], [2.75, 9.8, 9.53], [1.4, 7.87, 9.55], [8.21, 5.94, 9.52], [8.21, 9.8, 9.53], [6.86, 7.87, 9.54], [10.92, 0.18, 11.42], [4.12, 2.1, 11.46], [5.48, 0.18, 11.47], [9.56, 2.11, 11.43], [10.92, 7.86, 11.45], [4.13, 5.94, 11.52], [4.12, 9.8, 11.45], [5.48, 7.87, 11.45], [9.56, 5.94, 11.45], [9.56, 9.79, 11.45], [0.05, 4.02, 11.5], [5.49, 4.02, 11.48], [1.41, 11.72, 13.33], [6.85, 0.2, 13.37], [1.42, 7.84, 13.34], [6.81, 7.88, 13.37], [2.79, 2.08, 13.41], [2.78, 5.92, 13.44], [1.41, 4.0, 13.44], [8.2, 2.12, 13.34], [8.19, 5.96, 13.36], [6.82, 4.04, 13.43], [2.75, 9.79, 13.37], [8.17, 9.8, 13.36], [10.93, 4.0, 15.36], [4.14, 2.08, 15.36], [4.07, 5.94, 15.42], [5.47, 4.01, 15.4], [9.55, 2.1, 15.25], [9.58, 5.92, 15.25], [10.92, 11.72, 15.22], [5.54, 11.7, 15.31], [4.1, 9.86, 15.29], [9.58, 9.78, 15.23], [10.95, 7.88, 15.23], [5.41, 7.89, 15.27], [1.3, 4.08, 17.39], [6.76, 3.91, 17.39], [2.74, 2.19, 17.28], [1.3, 0.34, 17.18], [8.18, 1.98, 17.16], [6.96, 11.56, 17.21], [2.64, 6.04, 17.33], [2.81, 9.99, 17.26], [1.47, 8.08, 17.09], [8.14, 5.83, 17.11], [8.38, 9.59, 17.24], [6.84, 7.78, 17.12], [10.95, 3.45, 24.31], [8.39, 8.05, 24.91], [5.6, 11.8, 19.1], [5.36, 11.54, 30.33], [0.7, 3.74, 21.42], [1.33, 0.11, 1.7], [4.32, 9.81, 19.14], [5.5, 7.77, 19.04], [4.94, 4.76, 23.48], [3.34, 9.03, -0.17], [2.69, 2.07, 1.66], [2.16, 2.5, 27.6], [3.52, 9.78, 20.39], [0.56, 7.71, 0.84], [4.41, 0.57, 23.78], [4.79, 1.85, 24.34], [6.6, 6.67, 27.32], [5.66, 6.86, 27.27], [5.68, 4.1, -0.34], [7.36, 11.23, 23.26], [1.49, 4.09, 1.92], [9.83, 1.65, 18.8], [6.22, 11.5, 27.59], [10.66, 3.79, 19.26], [7.53, 2.55, 27.62], [10.9, 8.48, 18.82], [8.36, 5.87, 1.78], [6.77, 7.57, 1.79], [9.66, 5.74, 26.18], [9.4, 5.81, 19.05], [10.69, 11.35, -0.13], [9.11, 9.13, 22.23], [4.0, 1.96, 19.28], [8.67, 10.59, 26.07], [3.35, 11.43, 26.51], [6.7, 4.14, 21.31], [1.34, 10.16, 28.45], [2.64, 1.25, 21.17], [7.96, 6.76, 20.62], [5.34, 7.69, 24.46], [2.83, 7.32, 25.83], [8.96, 2.36, -0.51], [0.98, 10.16, 21.33], [4.14, 6.39, 0.46], [3.96, 5.99, 19.28], [6.78, 4.11, 1.78], [3.56, 1.94, -0.56], [2.87, 5.91, 21.41], [8.44, 10.11, 1.71], [7.87, 1.38, 20.99], [6.03, 3.8, 22.77], [6.45, 1.47, 27.1], [2.5, 2.72, 29.17], [2.58, 10.0, 29.43], [3.85, 5.0, 22.31], [6.59, 0.61, 20.38], [0.45, 8.83, 28.26], [8.62, 6.5, 25.22], [4.45, 7.6, 25.84], [0.85, 4.91, 31.33], [2.05, 9.71, 22.47], [10.6, 3.66, 22.73], [9.77, 4.2, 29.85], [0.11, 0.61, 18.32], [3.46, 7.88, 30.34], [8.93, 2.37, 26.85], [9.92, 11.53, 26.52], [0.4, 11.21, 29.23], [4.02, 0.81, 29.95], [7.59, 9.35, 31.98], [10.84, 6.71, 26.65], [3.49, 11.33, 24.89], [7.74, 10.0, 22.27], [10.54, 1.98, 24.85], [5.55, 6.18, 23.92], [6.79, 3.94, 27.23], [6.62, 7.59, 20.23], [8.18, 11.1, 24.63], [8.85, 5.4, 27.55], [5.72, 7.48, 31.59], [3.6, 0.77, 22.39], [5.12, 3.14, 29.98], [7.42, 10.6, 27.06], [7.46, 5.56, 21.6], [4.43, 8.57, 23.43], [2.2, 8.33, 24.72], [6.8, 8.34, 24.68], [10.59, 6.94, 19.19], [10.24, 1.68, 30.25], [7.91, 2.48, 29.21], [5.77, 11.27, 23.5], [2.53, 5.88, 25.18], [0.84, 9.21, 20.02], [9.03, 9.02, 26.04], [9.29, 8.4, 23.63], [10.26, 4.52, 25.32], [10.37, 10.11, 21.96], [9.65, 10.84, 31.32], [1.68, 3.55, 24.41], [2.04, 10.62, 27.05], [0.63, 2.04, 27.32], [1.79, 2.55, 21.6], [3.16, 1.42, 26.94], [1.53, 11.62, 20.88], [0.39, 6.37, 29.22], [9.2, 0.98, 20.16], [2.3, 7.34, 27.35], [2.53, 3.9, 26.86], [6.96, 5.15, 29.48], [4.25, 4.03, 24.75], [4.77, 10.94, 27.15], [5.92, 0.69, 31.64], [6.45, 11.55, 29.17], [7.92, 1.02, 22.55], [9.51, 9.3, 18.44], [2.57, 7.29, 22.19], [9.52, 6.37, 31.29], [8.95, 7.91, 21.2], [4.99, 9.99, 30.51], [7.78, 3.0, 20.91], [1.44, 5.18, 21.4], [4.52, 5.51, 30.36]]}, "run_times": ["r²SCAN relaxation (230 atoms): 39 s on 16 vCPUs (AMD EPYC).", "r²SCAN single point with a search for lower states in the DFT code (230 atoms): 93 s on 16 vCPUs (AMD EPYC).", "HSE06 relaxation (230 atoms): 251 s on 16 vCPUs (AMD EPYC).", "HSE06 single point with a search for lower states in the DFT code (230 atoms): 35 s on one H200.", "HISS single point with a search for lower states in the DFT code (230 atoms): 55 s on one H200.", "TASK single point with a search for lower states in the DFT code (230 atoms): 103 s on 16 vCPUs (AMD EPYC)."]}